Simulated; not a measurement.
{"formula": "RbMnBr2Cl", "space_group": "R-3m", "property": "relaxed structure and formation energy", "method": {"name": "r²SCAN+U+rVV10 (U = 1.7 eV on Mn)", "program": "dft", "known_error": "On oxides and halides with a U in our tests, it missed measured formation enthalpies by 0.03 eV per atom and volumes by 2% on average. Its competing phases and elements may have used any of our builds. Put on one zero, their energies agreed within 0.13 meV per atom in nine of ten, but about one magnetic run in fifty ended in another state."}, "notes": ["A learned potential took the relaxation's first steps, and DFT finished it. No distortion of lower symmetry was looked for, except any that an order of spins or orbitals brings, so the crystal may be unstable against one.", "The hull is built from a list of measured and predicted phases of these elements, in the same method. Most of those were relaxed by a learned potential and then loosely by DFT, which in a few left the potential's cell as it was.", "The energies of the metals with a U, and of O₂, F₂ and Cl₂, each have a shift that is fitted to measured formation enthalpies.", "A label such as Rb1 counts that element's sites, in the structure's order.", "The formation energy is relative to bcc Rb, Mn's fitted energy, solid Br₂ and Cl₂'s fitted energy.", "Our list of phases has no other structure of this formula, so none was compared.", "Its gap is called direct or indirect in the zone of the magnetic cell, which is twice as large as the crystal's primitive cell and folds its bands.", "In our tests on five chlorides and bromides, the gap in r²SCAN with a U was up to 1.5 eV too narrow.", "r²SCAN+U+rVV10 can choose the wrong magnetic order, or give one to a crystal that really has none."], "structure": {"cell": {"a": 7.337, "c": 27.876}, "sites": [["Rb", "3a", 0, 0, 0], ["Rb", "6c", 0, 0, 0.2254], ["Mn", "3b", 0, 0, 0.5], ["Mn", "6c", 0, 0, 0.3826], ["Br", "18h", 0.1672, 0.8328, 0.558], ["Cl", "9e", 0.5, 0, 0]], "relaxed_in": "r²SCAN+U+rVV10 (U = 1.7 eV on Mn)", "before_relaxation": {"source": "a calculated one, made by putting other elements into a structure from the Materials Project or the Crystallography Open Database and relaxing it with the learned potential PET-OMat", "space_group": "R-3m", "cell": {"a": 7.494, "c": 28.122}, "sites": [["Rb", "3a", 0, 0, 0], ["Rb", "6c", 0, 0, 0.2281], ["Mn", "3b", 0, 0, 0.5], ["Mn", "6c", 0, 0, 0.3823], ["Br", "18h", 0.1632, 0.8368, 0.5583], ["Cl", "9e", 0.5, 0, 0]]}}, "values": {"formation_energy_eV_per_atom": -1.695, "energy_above_hull_meV_per_atom": 7, "band_gap_eV": 4.0, "gap_is_direct": true, "least_direct_gap_eV": 4.0, "density_g_per_cm3": 3.86, "volume_Å3_per_atom": 28.88, "magnetic_order": "antiferromagnetic", "kind_of_order_is_decided_in_this_method": true, "net_moment_μB_per_formula_unit": 0.0, "dimensions_of_bonding": 3, "is_polar": false, "nearest_neighbours_Å": {"Mn–Cl": 2.52, "Mn–Br": 2.67, "Rb–Br": 3.67, "Rb–Cl": 3.67}, "neighbours": {"Rb1": "6 Cl at 3.67 Å and 6 Br at 3.69 Å [RbCl₆Br₆ cuboctahedron]", "Rb2": "9 Br (6 at 3.67 and 3 at 3.88 Å) and 3 Cl at 3.68 Å [RbBr₉Cl₃ anticuboctahedron]", "Mn1": "6 Br at 2.67 Å [MnBr₆ octahedron]", "Mn2": "3 Cl at 2.52 Å and 3 Br at 2.69 Å [MnCl₃Br₃ octahedron, angles 86 to 93°]", "Br": "2 Mn at 2.67 and 2.69 Å (75° apart) and 4 Rb (2 at 3.67, 1 at 3.69 and 1 at 3.88 Å)", "Cl": "2 Mn at 2.52 Å (180° apart) and 4 Rb (2 at 3.67 and 2 at 3.68 Å)"}, "shortest_distances_of_other_pairs_Å": {"Mn–Mn": 3.27}, "lowest_mixture_of_other_formulas": [{"formula": "Rb3Mn2Br2Cl5", "space_group": "I4/mmm", "share_of_atoms": 0.48, "formation_energy_eV_per_atom": -1.91, "structure_is_from": "Alexandria"}, {"formula": "RbMnBr3", "space_group": "Pnma", "share_of_atoms": 0.4, "formation_energy_eV_per_atom": -1.585, "structure_is_by_analogy": true}, {"formula": "MnBr2", "space_group": "P-3m1", "share_of_atoms": 0.12, "formation_energy_eV_per_atom": -1.26}], "energy_above_that_mixture_meV_per_atom": 7}, "notes_on_the_results": {"notes": ["Through its 6 Br, Mn1 shares faces with 2 Mn. Through its 3 Br and 3 Cl, Mn2 shares a face with 1 Mn, and corners with 3 Mn (Mn–Cl–Mn 180°). That count leaves out Rb.", "Occupations of the d shells' natural orbitals, out of 1 for each spin, with U = 1.7 eV on Mn: Mn1, majority 1.00 × 5 and minority 0.11 × 2, 0.03 × 3; Mn2, majority 1.00 × 3, 0.99 × 2 and minority 0.10 × 2, 0.03 × 3."]}, "run_times": {"relaxation_and_ground_state": ["The learned potential PET-OMat, first guess at the structure, which DFT may not use (15 atoms): 9 s on 4 vCPUs (Intel Xeon).", "r²SCAN+U+rVV10 single point, 6 runs (15 atoms, spin-polarised): from 18 s (25 k-points, light settings) to 29 s (25 k-points) on 4 vCPUs (Intel Xeon), summing to 2.3 min.", "r²SCAN+U+rVV10 single point, 9 runs (spin-polarised): from 6 s (30 atoms, 16 k-points, light settings) to 24 s (30 atoms, 50 k-points) on 16 vCPUs, summing to 2.2 min.", "r²SCAN+U+rVV10 relaxation (15 atoms, 25 k-points, spin-polarised, 5 steps): 6 s on 16 vCPUs (AMD EPYC).", "r²SCAN+U+rVV10 single point with band energies, 2 runs (30 atoms, 50 k-points, spin-polarised): 26 s (bands at 8 k-points) and 80 s (bands at 25 k-points) on 16 vCPUs (Intel Xeon).", "Together these used 75 vCPU-minutes."]}}